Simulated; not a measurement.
{"formula": "MnPd4Pt4", "space_group": "I4/mmm", "property": "magnetocrystalline anisotropy and orbital moments", "method": {"name": "r²SCAN with spin–orbit coupling, in the projected form, by second variation, summed by tetrahedra", "program": "dft", "known_error": "On 20 ferromagnetic metals in our tests, given their measured structures and orders, it had the measured easy direction for 16 and the anisotropy constant within a factor of two for 10, but another order can reverse its sign. r²SCAN has no unique form for spins that can tilt. On 60 random magnets with small cells, in the DFT code but with smearing, older PAW data and coarser k-meshes, the spin–orbit part in its multicollinear form, which we trust less, differed from the projected form's by a median of 21%, and had the other sign for 6. In the projected form, second variation came within 10% of self-consistent runs for 56 of the 58 of those that had both."}, "notes": ["The anisotropy field is 2K/M, the magnetic hardness is √(K/μ₀M²), and the bound on the energy product is for a coercivity as large as that field.", "With so heavy an element, second variation can be a third off a self-consistent result.", "The anisotropy is for 0 K, and includes the dipolar energy. We haven't tested the orbital moments against measurements.", "The remaining notes are on the crystal's structure and ground state.", "r²SCAN can give a metal moments that are too large, or that the real one lacks, and can choose the wrong order."], "structure": {"cell": {"a": 8.293, "c": 3.932}, "sites": [["Mn", "2a", 0, 0, 0], ["Pd", "8i", 0.3302, 0, 0], ["Pt", "8h", 0.3358, 0.3358, 0]], "relaxed_in": "r²SCAN", "starting_structure": "a calculated one from the Alexandria database"}, "values": {"anisotropy_constant_MJ_per_m3": 3.11, "anisotropy_energy_meV_per_magnetic_atom": 2.6, "easy_axis": "c", "direction_is_clear_of_the_k_point_error": true, "anisotropy_field_T": 14, "magnetic_hardness_parameter": 3.58, "bound_on_the_energy_product_kJ_per_m3": 61, "spin_magnetisation_T": 0.55, "orbital_moments_μB": {"spins along c": {"Mn": 0.027, "Pd": 0.015, "Pt": 0.058}, "spins along [110]": {"Mn": 0.029, "Pd": 0.012, "Pt": 0.068}}}, "ground_state": {"method": "r²SCAN", "program": "dft", "energy_above_hull_meV_per_atom": 20, "magnetic_order": "ferromagnetic"}, "notes_on_the_results": {"notes": ["Spin–orbit coupling is added to the collinear state by second variation. In r²SCAN the spin moments within atomic spheres are Mn 4.09, Pd 0.30, Pt 0.29 μB.", "The easy axis is c. Spins at right angles to it, along [110], cost 2.63 meV per magnetic atom more, so K = 3.11 MJ/m³, to within about 0.36 from the k-points and how they are summed.", "In meV per magnetic atom, the energy along [110] less that along c is made of +1.99 from spin–orbit coupling in second variation with smearing, +0.61 from removing the smearing and +0.02 from the dipolar fields between the atoms (without a sample's shape). Half the change in each element's spin–orbit energy is Mn −0.49, Pd −0.51, Pt +2.88. That splits what two elements cause together equally between them, and would add up to the first part if second order were exact.", "Orbital moments are means over a site's atoms, projected on orthogonalised (Löwdin) atomic orbitals, in second variation, and positive where parallel to the atom's spin.", "The dipolar part is summed over the spin density of the run without spin–orbit coupling. It leaves out each atom's field on itself, taking an atom to be all the points that lie nearest to it.", "In its projected form, r²SCAN sees the spin density only along the direction that is being tested, so a tilt of the spins away from that direction has no exchange field.", "The finest k-mesh has 9,720 points. The directions' energies are summed on it by tetrahedra, which have no smearing but converge more slowly with the k-mesh. The density, the spin and orbital moments and the elements' shares have a Gaussian smearing of 0.1 eV. The PAW data and the cutoff, of 627 eV, are the defaults of the DFT code."]}, "run_times": {"this_property": ["r²SCAN single point (9 atoms, 360 k-points, spin-polarised): 28 s on 4 vCPUs (Intel Xeon).", "NumPy and SciPy, dipolar sum over the spin density: 5 s on 4 vCPUs (Intel Xeon).", "r²SCAN single point with force-theorem magnetic anisotropy, continued from the converged state, 2 runs (9 atoms, 360 k-points, spin-polarised): 4.4 min (2,880-point k-mesh for the non-self-consistent bands) and 9.8 min (9,720-point k-mesh for the non-self-consistent bands) on 4 vCPUs (Intel Xeon).", "Together these used 59 vCPU-minutes."]}}